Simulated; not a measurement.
{"formula": "Ag3Au", "space_group": "Pmmm", "property": "relaxed structure and formation energy", "method": {"name": "r²SCAN", "program": "dft", "known_error": "On alloys and other crystals with few anions or none in our tests, it missed measured formation enthalpies by 0.05 eV per atom and volumes by 1.5% on average. Its competing phases and elements may have used any of our builds. Put on one zero, their energies agreed within 0.13 meV per atom in nine of ten, but about one magnetic run in fifty ended in another state."}, "notes": ["A learned potential took the relaxation's first steps, and DFT finished it. No distortion of lower symmetry was looked for, except any that an order of spins or orbitals brings, so the crystal may be unstable against one.", "The values with spin–orbit coupling rest on a further run, with no atom moved. All the others leave it out.", "The hull is built from a list of measured and predicted phases of these elements, in the same method. Most of those were relaxed by a learned potential and then loosely by DFT, which in a few left the potential's cell as it was.", "In our tests the cohesive energies of 22 transition metals missed by 0.4 eV per atom on average, and a compound carries its elements' errors in proportion.", "The states at the Fermi level are averaged over about 0.1 eV.", "A label such as Ag1 counts that element's sites, in the structure's order.", "The formation energy is relative to fcc Ag and fcc Au."], "structure": {"cell": {"a": 2.886, "b": 4.145, "c": 5.791}, "sites": [["Ag", "1a", 0, 0, 0], ["Ag", "2t", 0.5, 0.5, 0.2487], ["Au", "1c", 0, 0, 0.5]], "relaxed_in": "r²SCAN", "before_relaxation": {"source": "a calculated one from the Alexandria database", "space_group": "P2/m", "cell": {"a": 2.914, "b": 4.15, "c": 5.919, "beta": 93.05}, "sites": [["Ag", "1a", 0, 0, 0], ["Ag", "2n", 0.4999, 0.5, 0.2489], ["Au", "1c", 0, 0, 0.5]]}}, "values": {"formation_energy_eV_per_atom": -0.05, "energy_above_hull_meV_per_atom": 9, "cohesive_energy_eV_per_atom": 3.06, "band_gap_eV": 0.0, "states_at_fermi_level_per_eV_per_atom": 0.26, "unenhanced_sommerfeld_coefficient_mJ_per_K2_per_mol_of_atoms": 0.62, "density_g_per_cm3": 12.48, "volume_Å3_per_atom": 17.32, "magnetic_order": "none", "formation_energy_with_spin_orbit_eV_per_atom": -0.049, "band_gap_with_spin_orbit_eV": 0.0, "states_at_fermi_level_with_spin_orbit_per_eV_per_atom": 0.27, "dimensions_of_bonding": 3, "is_polar": false, "nearest_neighbours_Å": {"Ag–Ag": 2.88, "Au–Au": 2.89}, "neighbours": {"Ag1": "10 Ag (2 at 2.89 and 8 at 2.91 Å) and 2 Au at 2.90 Å [cuboctahedron]", "Ag2": "8 Ag (1 at 2.88, 2 at 2.89 and 5 at 2.91 Å) and 4 Au at 2.91 Å [cuboctahedron]", "Au": "2 Au at 2.89 Å and 10 Ag (2 at 2.90 and 8 at 2.91 Å) [cuboctahedron]"}, "lowest_mixture_of_other_formulas": [{"formula": "Ag8Au3", "space_group": "C2/m", "share_of_atoms": 0.859, "formation_energy_eV_per_atom": -0.059, "structure_is_from": "Alexandria"}, {"formula": "Ag8Au", "space_group": "I4/mmm", "share_of_atoms": 0.141, "formation_energy_eV_per_atom": -0.03, "structure_is_from": "Alexandria"}], "energy_above_that_mixture_meV_per_atom": 5}, "notes_on_the_results": {"notes": ["The crystal's relaxation began in space group P2/m with 4 atoms in the primitive cell, and ended within 0.03 Å of the higher symmetry of space group Pmmm.", "The crystal lies 9 meV per atom above another structure of this formula, one from the Materials Project in space group Pm-3m. That structure has a formation energy of −0.059 eV per atom and 17.3 Å³ per atom, and is listed with 4 atoms in its primitive cell. On its own mesh of k-points, that structure's gap is zero in r²SCAN.", "No lower state came from starting with parallel spins."]}, "run_times": {"relaxation_and_ground_state": ["The learned potential PET-MAD, first guess at the structure, which DFT may not use (4 atoms): 10 s on 4 vCPUs (Intel Xeon).", "r²SCAN single point, 4 runs (4 atoms): from 7 s (120 k-points, spin-polarised) to 12 s (432 k-points, spin-polarised, light settings) on 4 vCPUs (Intel Xeon), summing to 38 s.", "r²SCAN relaxation, 2 runs (4 atoms, 540 k-points): 15 s (4 steps) and 20 s (6 steps) on 4 vCPUs (Intel Xeon).", "r²SCAN relaxation (4 atoms, 2,816 k-points, 6 steps): 13 s on 16 vCPUs (AMD EPYC).", "r²SCAN single point with band energies (4 atoms, 600 k-points, bands at 804 k-points): 8 s on 16 vCPUs (Intel Xeon).", "r²SCAN single point with density of states (4 atoms, 2,000 k-points): 8 s on 16 vCPUs (AMD EPYC).", "r²SCAN+SOC single point with density of states (4 atoms, 2,000 k-points): 35 s on 16 vCPUs (Intel Xeon).", "Together these used 23 vCPU-minutes."]}}